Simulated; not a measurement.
{"formula": "CaYIn4O8", "space_group": "R3m", "property": "orbital make-up of the electronic states", "method": {"name": "r²SCAN, with Löwdin's projections of the states", "program": "our DFT code", "known_error": "In our tests on 61 crystals, our DFT code and VASP agreed within 0.05 eV on a centre and 1 point on a share nine times in ten, but another choice of orbitals often changes a share by 10 to 60% of itself, and typically moves a centre by 0.1 eV, or by 0.3 for an early metal's d and 0.7 for a metal's p."}, "notes": ["Our DFT code projects the states on free atoms' orbitals, made orthogonal by Löwdin's method, and our own script averages over energy, so counts and shares are approximate.", "A shell's centre is the mean energy of the middle 80% of its filled states, over all its element's atoms, and its marks are the means around their 10% and 90% points. Its count includes its share of the bonds, so a formally empty shell has one too.", "What a shell has below the lowest energy that is counted, as in the 2s bands of N, O and F, is left out, so its count can be short.", "Energies are from the Fermi level, and states are counted down to −12 eV, or −17 for In 5s. A shell may have gaps between its marks, so its centre is a mean and needn't be a level. Weight in a distant band can pull a mark far out, and the centre too.", "Densities of states are of both spins, and are converged to about 5%, except beside narrow peaks and in dips. Those at the Fermi level are averaged over about 0.1 eV, so beside a steep edge they take in its tail.", "The rest of the states lies in shells that aren't named, such as most elements' outer s, or in no orbital, as between the atoms. Most metals' empty p shells aren't projected on, so their neighbours' counts and shares take in part of that weight.", "The empty d shell of Ca is projected on for the shares, and not for the counts.", "The d shells of Ca and Y are wide enough to take in part of the neighbours' states, so their weight in the filled states and at the Fermi level can be too high.", "These states are calculated without spin–orbit coupling, which would split In 5p."], "structure": {"cell": {"a": 6.575, "c": 16.416}, "sites": [["Ca", "3a", 0, 0, 0], ["Y", "3a", 0, 0, 0.3739], ["In", "3a", 0, 0, 0.7499], ["In", "9b", 0.1653, 0.8347, 0.209], ["O", "3a", 0, 0, 0.1401], ["O", "3a", 0, 0, 0.6121], ["O", "9b", 0.1551, 0.8449, 0.4649], ["O", "9b", 0.1835, 0.8165, 0.9519]], "relaxed_in": "r²SCAN", "starting_structure": "a calculated one from the Alexandria database"}, "values": {"filled_shells": {"Y 4d": {"electrons_per_atom": 1.1, "centre_eV": -5.88, "lower_mark_eV": -7.9, "upper_mark_eV": -4.3}, "In 5s": {"electrons_per_atom": 0.7, "centre_eV": -7.05, "lower_mark_eV": -8.2, "upper_mark_eV": -1.5}, "In 5p": {"electrons_per_atom": 0.7, "centre_eV": -5.8, "lower_mark_eV": -7.0, "upper_mark_eV": -4.1}, "O 2p": {"electrons_per_atom": 5.0, "centre_eV": -5.02, "lower_mark_eV": -7.2, "upper_mark_eV": -3.8}}, "states_at_the_fermi_level_per_eV_per_atom": 0.11, "mean_states_per_eV_per_atom_in_ranges_from_the_fermi_level": {"−1.5 to 0 eV": 0.045, "−0.3 to 0 eV": 0.091, "0 to 0.3 eV": 0.12, "0 to 1.5 eV": 0.065}, "shares_at_the_fermi_level_percent": {"In 5s": 38, "O 2p": 30, "In 5p": 14, "Ca 3d": 1, "Y 4d": 1, "the rest": 16}, "states_at_the_fermi_level_per_eV_per_atom_of_its_element": {"Ca 3d": 0.021, "Y 4d": 0.014, "In 5s": 0.14, "In 5p": 0.051, "O 2p": 0.056}}, "ground_state": {"method": "r²SCAN", "program": "our DFT code", "energy_above_hull_meV_per_atom": 99, "magnetic_order": "none"}, "notes_on_the_results": {"notes": ["Within 1.5 eV of the Fermi level the density of states, per eV and atom and averaged over about 0.1 eV, is highest (0.23) at the upper end of that range. Unaveraged, it is under 0.002, as in a gap or a very light band, from about +0.58 to +1.08 eV.", "The remaining notes are on the crystal's structure and ground state.", "The ground state's Fermi level lies about 2.1 eV above a gap of about 1.5 eV, with 1 electron between them for every 14 atoms, and about 0.5 eV below a gap of about 0.5 eV, with 1 hole between them for every 14 atoms."]}, "run_times": {"this_property": ["Our DFT code, r²SCAN single point with density of states, 2 runs (14 atoms, 7×7×7 k-mesh, 12×12×12 k-mesh for the density of states): 30 to 34 s each on 16 vCPUs (AMD EPYC).", "Of these, the runs added for the analysis of the shells (methods run: r²SCAN) used 9.1 vCPU-minutes.", "Of these, the runs added for the analysis of the Fermi level (methods run: r²SCAN) used 8.0 vCPU-minutes.", "A calculation may also rest on runs that weren't added for it."]}}